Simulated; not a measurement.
{"formula": "Ca2Nb2O7", "space_group": "P-1", "property": "large polarons", "method": {"name": "r²SCAN, by Fröhlich's model and Feynman's solution of it, from the band masses, the Born charges and the vibrations at Γ", "program": "dft", "known_error": "In our tests on six simple semiconductors and halides, the electrons' coupling lay within 20% of the value that follows from measurements in five (listed by Devreese, arXiv:cond-mat/0004497) and was half of it in CuCl (whose measured phonon we took from memory), and holes, edges of d or f bands and compounds of Pb, Bi or Po weren't tested."}, "notes": ["Masses are in electron masses, at the polar phonons' energy from each band edge, and α is the Fröhlich coupling. The model leaves out short-range forces, which can trap a carrier whatever its α.", "Here k is in the reciprocal vectors of the cell that is given.", "The remaining notes are on the crystal's structure and ground state.", "In a wide-gap oxide of Ti, V, Nb, Ta, Mo or W, the gap in r²SCAN is typically 0 to 15% below the measured edge of absorption, by our tests."], "values": {"electron_frohlich_coupling": null, "electron_polaron_binding_meV": null, "electron_polaron_mass_m_e": null, "hole_frohlich_coupling": 9.57, "hole_polaron_binding_meV": null, "hole_polaron_mass_m_e": null, "mean_longitudinal_polar_phonon_meV": 65}, "structure": {"cell": {"a": 6.922, "b": 7.282, "c": 7.302, "alpha": 82.17, "beta": 80, "gamma": 64.12}, "sites": [["Ca", "2i", 0.2417, 0.3467, 0.3411], ["Ca", "2i", 0.252, 0.743, 0.9678], ["Nb", "2i", 0.2342, 0.8429, 0.453], ["Nb", "2i", 0.2898, 0.2426, 0.839], ["O", "2i", 0.0494, 0.14, 0.4248], ["O", "2i", 0.1325, 0.1065, 0.9638], ["O", "2i", 0.1338, 0.4245, 0.6647], ["O", "2i", 0.2769, 0.6627, 0.2838], ["O", "2i", 0.3421, 0.3789, 0.0114], ["O", "2i", 0.3853, 0.7445, 0.6529], ["O", "2i", 0.4521, 0.9438, 0.2898]], "relaxed_in": "r²SCAN", "starting_structure": "a guess, made by putting other elements into another crystal's structure, and relaxing or resizing it with learned potentials"}, "ground_state": {"method": "r²SCAN", "program": "dft", "energy_above_hull_meV_per_atom": 62, "magnetic_order": "none"}, "notes_on_the_results": {"notes": ["ε∞ is 3.47 and ε₀ is 10.3, and 1/ε∞ − 1/ε₀, as a mean over directions, is 0.191. The longitudinal polar modes that screen most lie between 32 and 108 meV. One mean stands for them only roughly.", "Electrons, at a point near k = (−0.05, 0.16, 0.02): the conductivity mass is 13, and α uses ⟨√m⟩² = 11. Summed over the polar modes, α is 9.36, and with a mean phonon of 65 meV the length √(ħ/2mω) is 2.3 Å. The polaron is bound by 797 meV, and its mass is 1100. By direction and band, the masses run from about 5.2 to 32 or more, so one mass stands for them only roughly. The polaron's binding and mass are unsure, since so strongly coupled a carrier may well trap itself and hop, which a large polaron's model doesn't describe. Many carriers would lie further from the edge than the band was followed, so the conductivity mass and the polaron's mass are rough. None of these numbers for the electrons counts as a value, since in some directions their band turns back short of the energy at which its mass is fitted, so that the fitted masses jump from one direction to the next.", "Holes, at a point near k = (0.01, 0.25, −0.3): the conductivity mass is 21, and α uses ⟨√m⟩² = 11. Summed over the polar modes, α is 9.57, and with a mean phonon of 65 meV the length √(ħ/2mω) is 2.3 Å. The polaron is bound by 823 meV, and its mass is 2000. The polaron's binding and mass count as no value, since so strongly coupled a carrier may well trap itself and hop, which a large polaron's model doesn't describe. Many carriers would lie further from the edge than the band was followed, so the conductivity mass and the polaron's mass are rough.", "Each band within 0.12 eV of an edge is calculated out to 0.4 Å⁻¹ from it, and interpolated smoothly between the calculated directions. The conductivity mass is from the carriers' mean squared speed in those bands, by Boltzmann's weights. Their kT is set to two fifths of the phonons' energy, so that a parabolic band's current would be carried at that energy.", "For the coupling and the range of masses, a band is taken as a parabola in each direction, which understates α and the polaron's mass where it flattens further out. Where it doesn't reach the phonons' energy, the parabola is fitted where it comes nearest to that, and is rough. In the coupling, a split-off band counts by its Boltzmann factor at 300 K, or is left out if it's over 0.04 eV away and flat in some direction. A polaron's mass is the conductivity mass times the factor that Feynman's whole solution gives for the ellipsoid that best fits its band.", "The remaining notes are on the crystal's structure and ground state.", "The crystal lies 62 meV per atom above another structure of this formula, in space group Pna2_1."]}, "run_times": {"this_property": ["r²SCAN DFPT Γ-point phonons, permittivity and Born charges with their ground state (22 atoms, 36 k-points, further k-points of its own for the field's response): 2.6 min on 16 vCPUs (Intel Xeon).", "r²SCAN single point with band energies, 2 runs (22 atoms, 36 k-points, bands at 393 k-points): 50 to 60 s each on 16 vCPUs (Intel Xeon).", "r²SCAN single point with band energies, 2 runs (22 atoms, 36 k-points, bands at 1 k-point): 16 to 19 s each on 4 vCPUs (Intel Xeon).", "Together these used 74 vCPU-minutes."]}}